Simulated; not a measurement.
{"material": "an amorphous solid of 10.0% As, 32.5% Ge, 57.5% Se by atoms", "nominal_atomic_percent": {"As": 10.0, "Ge": 32.5, "Se": 57.5}, "how_its_cells_were_made": "A learned potential (a NEP) cooled 6 melts of about 100 atoms (starting temperature 1200 K) at 0.7 K/ps, under 0.3 GPa, and another, PET-MAD, annealed them. VASP, in r²SCAN+rVV10 without spin, then relaxed each glass's atoms and volume at 0 K. The melts were cooled under a load, which was chosen to bring six trial glasses near their measured densities. So fast a quench leaves more disorder than a real glass has, and the composition may really crystallise or unmix.", "cell": "Number 1 of 6. One cell's values scatter about the glass's.", "atoms_in_the_cell": {"As": 10, "Ge": 32, "Se": 57}, "structure": {"method": "A learned potential's quench, last relaxed in r²SCAN+rVV10 by our DFT code.", "cubic_cell_side_angstrom": 14.228, "positions_angstrom": {"As": [[5.41, 2.11, 4.3], [4.95, 3.26, 1.08], [0.32, 12.88, 9.75], [7.51, 5.26, 2.95], [8.0, 12.16, 8.39], [11.87, 13.69, 4.22], [2.97, 1.91, 4.79], [1.9, 11.51, 8.41], [5.45, 0.28, 13.57], [5.17, 4.38, 3.32]], "Ge": [[4.17, 8.87, 3.82], [1.91, 9.17, 11.15], [12.9, 11.51, 3.78], [12.1, 8.56, 9.52], [8.24, 5.46, 5.35], [9.24, 8.33, 7.16], [6.62, 8.79, 13.98], [0.05, 4.85, 0.49], [7.34, 3.05, 0.49], [0.79, 13.48, 6.26], [12.15, 12.3, 0.66], [13.65, 2.03, 6.53], [5.86, 5.59, 12.56], [1.65, 7.13, 2.9], [10.1, 0.91, 7.22], [8.56, 10.28, 11.26], [5.37, 4.47, 6.65], [7.47, 9.72, 1.9], [4.57, 5.05, 9.88], [3.47, 13.38, 10.97], [12.5, 3.11, 12.0], [0.4, 12.17, 12.1], [2.52, 11.93, 3.69], [6.29, 12.16, 13.78], [10.4, 11.63, 8.6], [9.98, 9.5, 2.0], [10.98, 5.35, 8.14], [10.62, 0.58, 11.3], [12.43, 6.67, 1.93], [8.38, 3.94, 8.67], [1.78, 4.12, 7.47], [14.0, 5.74, 10.03]], "Se": [[8.17, 12.33, 12.31], [10.12, 7.13, 1.83], [10.79, 10.45, 14.22], [2.54, 12.73, 13.07], [11.3, 2.59, 6.04], [0.51, 11.08, 5.26], [2.08, 5.09, 1.73], [0.81, 3.64, 9.55], [8.71, 3.23, 2.44], [12.92, 13.59, 13.06], [6.02, 6.8, 10.51], [10.42, 6.4, 5.74], [7.76, 0.86, 13.93], [11.94, 5.29, 11.18], [13.98, 11.3, 1.72], [11.72, 13.48, 7.82], [3.04, 7.03, 4.83], [8.01, 3.28, 6.25], [0.41, 3.17, 13.11], [3.23, 13.77, 5.39], [13.65, 7.06, 14.15], [6.86, 11.99, 1.88], [1.42, 6.76, 11.34], [3.34, 5.95, 7.98], [0.33, 4.24, 5.64], [1.07, 9.33, 8.8], [12.61, 1.57, 10.24], [7.42, 9.95, 9.17], [14.02, 0.62, 4.25], [5.19, 6.93, 0.16], [13.23, 6.69, 7.97], [3.07, 2.16, 7.19], [6.69, 6.63, 6.73], [9.81, 7.26, 9.33], [11.47, 9.84, 7.38], [6.53, 8.39, 3.66], [10.86, 10.91, 10.84], [10.65, 2.29, 13.14], [8.4, 11.97, 6.0], [3.98, 4.21, 12.01], [4.01, 11.56, 9.57], [8.3, 0.08, 5.8], [12.5, 4.3, 1.96], [8.44, 8.25, 12.49], [5.02, 10.29, 13.09], [1.8, 0.47, 9.96], [2.75, 9.03, 1.89], [10.99, 13.9, 2.02], [13.7, 7.64, 3.71], [5.46, 0.4, 11.17], [10.99, 10.05, 4.07], [4.18, 10.8, 5.1], [7.94, 4.53, 12.91], [14.07, 9.96, 12.39], [8.93, 1.53, 9.22], [5.85, 3.3, 8.86], [4.76, 1.12, 2.17]]}}, "density": {"method": "The volume that VASP's r²SCAN+rVV10 gave after the learned potential's quench.", "known_error": "It was about 4% under the measured density in 32 chalcogenide glasses and films.", "g_per_cm3": 4.37}, "thermal_conductivity": {"method": "Calculated by the harmonic theory of Allen and Feldman, in r²SCAN+rVV10 without spin, by our plane-wave PAW DFT code. That relaxed the cell's atoms again at its volume, to 0.003 eV/Å, and found its force constants by perturbation theory, at 300 eV and Γ. They were interpolated to 4×4×4 wavevectors, with the long-ranged forces of the Born charges. A mode's diffusivity sums its couplings to the others by the heat flux, and we gave that sum's delta function a Gaussian's standard deviation of 0.43 meV, which is four spacings of the lower half of the modes. The modes have Bose–Einstein statistics, and the structure is frozen at every temperature. Anharmonicity, the long free paths of sound waves, any electrons' heat and a film's interfaces are left out.", "known_error": "It usually reads low, and it failed its check on changes. For about 35 chalcogenide glasses and films at room temperature, it gave a median of about 0.75 of the measured value, and 0.6 to 1.15 for eight in ten. Most bulk selenides read about 0.7, as did Ge₂Sb₂Te₅, the best-measured film, while one laboratory's films and two Te-rich glasses mostly read high. It followed the changes among bulk Ge–Ga–Se glasses, but among like tellurides it did worse than assuming none. Other temperatures are unchecked, and many such glasses soften or crystallise below 600 K.", "at_300_k_w_per_m_k": 0.162, "along_x_y_and_z_at_300_k_w_per_m_k": [0.159, 0.175, 0.151], "by_temperature_w_per_m_k": {"100 K": 0.143, "150 K": 0.153, "200 K": 0.158, "250 K": 0.16, "300 K": 0.162, "400 K": 0.163, "500 K": 0.164, "600 K": 0.164}}, "dielectric_response": {"method": "Perturbation theory in r²SCAN+rVV10 by our DFT code, on one shifted k-point, with the ions' part from the harmonic modes at Γ. One soft mode can dominate that part in a cell.", "known_error": "These weren't checked against measurements, and defect levels in a quenched cell's gap can inflate them. In 99 chalcogenide cells the electronic constant was a median 6% above that of a method in VASP, and the static one 9%.", "electronic_dielectric_constant": 7.47, "static_dielectric_constant": 11.6, "mean_born_charges_e": {"As": 0.73, "Ge": 2.28, "Se": -1.41}}, "run_times": ["r²SCAN+rVV10 relaxation, perturbation theory with a field and Allen–Feldman sums in our DFT code (99 atoms): 957 s on 16 vCPUs (AMD EPYC)."]}